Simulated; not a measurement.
{"formula": "C13H20N2O", "space_group": "P-1", "property": "point defect", "of": {"defect": "Cl on O's site"}, "method": {"name": "HSE06 supercell at one k-point, with the atoms held where r²SCAN+rVV10 left them after a search in PBEsol, and corrected for its size", "program": "VASP 6.6.1, with our DFT code for the band gap and the permittivities, and pydefect 0.10.1 for the correction"}, "notes": ["Charges from +1 to −1 were calculated, in a supercell of 216 atoms whose images lie 12.5 Å apart. There, at one mean-value k-point, away from Γ, VASP relaxed eleven defect structures with PBEsol, and then, with r²SCAN+rVV10, the best at each charge that the defect held. A relaxation stops, often at its first step in the second functional, once it is predicted to gain under 4 meV more in the first or 8 meV in the second, and that gain is counted. One that runs out of steps may have up to 50 meV left. The size correction (after Kumagai and Oba) uses a static permittivity of 2.9 to 3.1 by axis.", "Only the nearest neighbours are listed, so longer bonds may be left out.", "The remaining notes are on the crystal's structure and ground state.", "In a crystal of molecules, the gap in r²SCAN+rVV10 was typically 35 to 45% narrower than by G₀W₀ in our tests."], "caution": "Some of these results are doubtful; see the notes after them.", "structure": {"cell": {"a": 6.942, "b": 8.027, "c": 10.861, "alpha": 89.12, "beta": 87.48, "gamma": 67.04}, "sites": [["C", "2i", 0.096, 0.2055, 0.2237], ["C", "2i", 0.1454, 0.7056, 0.7964], ["C", "2i", 0.1772, 0.6053, 0.9201], ["C", "2i", 0.1994, 0.2007, 0.4363], ["C", "2i", 0.2024, 0.3397, 0.2365], ["C", "2i", 0.1994, 0.3736, 0.3754], ["C", "2i", 0.2043, 0.8081, 0.2443], ["C", "2i", 0.2061, 0.9217, 0.3525], ["C", "2i", 0.2297, 0.8514, 0.8047], ["C", "2i", 0.2637, 0.5712, 0.6937], ["C", "2i", 0.2653, 0.9331, 0.9078], ["C", "2i", 0.3328, 0.0709, 0.8671], ["C", "2i", 0.3373, 0.0689, 0.7401], ["H", "2i", 0.0769, 0.8745, 0.183], ["H", "2i", 0.0598, 0.4899, 0.4044], ["H", "2i", 0.081, 0.6926, 0.9946], ["H", "2i", 0.0857, 0.2262, 0.514], ["H", "2i", 0.1252, 0.4639, 0.1849], ["H", "2i", 0.137, 0.4872, 0.9151], ["H", "2i", 0.1672, 0.1151, 0.1456], ["H", "2i", 0.1956, 0.6838, 0.2798], ["H", "2i", 0.2147, 0.4575, 0.6941], ["H", "2i", 0.2409, 0.6332, 0.6024], ["H", "2i", 0.2436, 0.8974, 1.0019], ["H", "2i", 0.2648, 0.9062, 0.6132], ["H", "2i", 0.3412, 0.5585, 0.9439], ["H", "2i", 0.3529, 0.7728, 0.1916], ["H", "2i", 0.3347, 0.3999, 0.4019], ["H", "2i", 0.3535, 0.1162, 0.4694], ["H", "2i", 0.3634, 0.2763, 0.1995], ["H", "2i", 0.3757, 0.1585, 0.9245], ["H", "2i", 0.3833, 0.1483, 0.6731], ["H", "2i", 0.4312, 0.5168, 0.7094], ["O", "2i", 0.2689, 0.8473, 0.4526], ["N", "2i", 0.15, 0.1012, 0.3386], ["N", "2i", 0.2755, 0.9356, 0.7035]], "relaxed_in": "r²SCAN+rVV10", "starting_structure": "a measured one from the Crystallography Open Database"}, "values": {"host_band_gap_eV": 5.29, "stable_charges": [1, 0, -1], "transition_levels": [{"charges": "+1/0", "above_valence_band_eV": 1.75, "below_conduction_band_eV": 3.54}, {"charges": "0/-1", "above_valence_band_eV": 3.4, "below_conduction_band_eV": 1.88}]}, "ground_state": {"method": "r²SCAN+rVV10", "program": "our DFT code", "energy_above_hull_meV_per_atom": 108, "magnetic_order": "none"}, "notes_on_the_results": {"notes": ["VASP then ran HSE06 on three of the defect's structures and on the perfect cell, with the atoms held. Those are the states that were stable in r²SCAN or might become so, and the hybrid hasn't tested any other charge. The valence-band top is the perfect cell's highest level, moved by r²SCAN's step from its k-point to the true top, and the gap of 5.3 eV is HSE06's by our DFT code.", "As the Fermi level rises through the gap, the defect's charge goes from +1 to 0, then −1. (+1/0) lies 1.75 eV above the valence-band top and 3.54 eV below the conduction-band bottom. (0/−1) lies 3.40 eV above the valence-band top and 1.88 eV below the conduction-band bottom.", "Counting from the valence-band top, the study from r²SCAN+rVV10's energies, in the same gap, has (+1/0) at 1.65 eV; (0/−1) at 3.28 eV.", "At a charge of +1, it has 1 C at 1.71 Å, where O had 1 C at 1.24 Å, and lies 0.4 Å off the site. At a charge of 0, with one unpaired electron and 78% of the atoms' spin on one C and one N, it has 1 C at 1.83 Å and 1 H at 2.21 Å, where O had 1 C at 1.24 Å and 1 H at 1.81 Å, and lies 0.7 Å off the site. At a charge of −1, it has 4 H at 2.04 to 2.46 Å, where O had 1 C at 1.24 Å and 1 H at 1.81 Å (of which 1 C is now 2.79 Å away), and lies 1.4 Å off the site, and 8 H atoms have moved 0.6 to 0.8 Å off their sites.", "At a charge of −1 at least one starting structure didn't settle, or rearranged the whole cell, and is left out.", "HSE06 often makes so wide a gap too narrow, by a few tenths of an eV or, in the widest, by over 2 eV, so levels may lie further from one edge or both than is given, and one just inside the true gap may be missed.", "The remaining notes are on the crystal's structure and ground state.", "Its volume ends 6% smaller than in the measured structure from which it began. The calculation leaves out thermal and zero-point expansion."], "on_the_method": {"known_error": "Twenty donors' levels were 0.13 eV from measured ones on average, but the eight deeper than 0.1 eV were 0.3 off and the worst 1.2."}}, "run_times": {"this_property": ["Our DFT code, r²SCAN single point, 2 runs (72 atoms): 5 s (18 k-points) and 18 s (80 k-points) on 16 vCPUs (AMD EPYC).", "Our DFT code, r²SCAN single point with band energies, 4 runs (72 atoms): from 13 s (18 k-points, bands at 46 k-points) to 25 s (48 k-points, bands at 4 k-points) on 16 vCPUs, summing to 68 s.", "Our DFT code, HSE06 single point with band energies (72 atoms, 12 k-points, bands at 2 k-points): 5.1 min on 16 vCPUs (Intel Xeon).", "Our DFT code, r²SCAN DFPT Γ-point phonons, permittivity and Born charges with their ground state (72 atoms, 18 k-points, further k-points of its own for the field's response): 3.5 min on 16 vCPUs (Intel Xeon).", "pydefect, finite-size charge corrections, 13 runs: 2 to 3 s each on 4 vCPUs, summing to 33 s.", "Its runs, timed or not, include those on the perfect crystal, and the semilocal search for the defect's structures."]}}